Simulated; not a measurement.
{"formula": "W2RhB2", "space_group": "Immm", "property": "electric field gradients and quadrupole couplings", "method": {"name": "r²SCAN", "program": "dft", "known_error": "In our tests on 74 crystals, 83 quadrupole couplings of various elements lay typically 10% from the measured ones, and within 25% four times in five, though small ones can be far off."}, "notes": ["The gradients are for atoms at rest. Vzz is the tensor's principal value of largest size. A coupling is the size of eQVzz/h, for the isotope's tabulated quadrupole moment Q (Stone, IAEA, INDC(NDS)-0833, 2021).", "Spin–orbit coupling is left out, which can move the gradients at and beside W. In our tests it moved some heavy elements' by next to nothing, and Bi's in Bi₂Se₃ by over half.", "We haven't compared a gradient at W with measurement, so the known error doesn't cover it."], "caution": "Some of these results are doubtful; see the notes after them.", "values": {"sites": {"W": {"Vzz_1e21_V_per_m2": -3.04, "asymmetry": 0.33}, "Rh": {"Vzz_1e21_V_per_m2": 1.61, "asymmetry": 0.55}, "B": {"Vzz_1e21_V_per_m2": -0.45, "asymmetry": 0.38, "Vzz_axis": "along a", "isotope": "11B", "quadrupole_coupling_size_MHz": 0.442, "highest_NQR_line_MHz": 0.226}}}, "structure": {"cell": {"a": 3.215, "b": 4.737, "c": 7.307}, "sites": [["W", "4i", 0, 0, 0.3052], ["Rh", "2b", 0, 0.5, 0.5], ["B", "4g", 0, 0.3115, 0]], "relaxed_in": "r²SCAN", "starting_structure": "a calculated one from the Alexandria database"}, "ground_state": {"method": "r²SCAN", "program": "dft", "energy_above_hull_meV_per_atom": 10, "magnetic_order": "none"}, "notes_on_the_results": {"notes": ["By Löwdin's projections, B's p orbital along the axis of Vzz holds 0.94 electrons, and the two across it 0.89 each on average. These counts move charge from anions to cations, so they compare only between sites with like neighbours, and to about 0.03 electron. In our tests an imbalance of under 0.2 electron followed the gradient poorly.", "At W and Rh, a coarser mesh of k-points may change the gradient by up to a quarter, or by 0.04 × 10²¹ V/m² where it is small."]}, "run_times": {"this_property": ["r²SCAN single point with electric field gradients (5 atoms, 6,912 k-points): 10 s on 16 vCPUs (AMD EPYC).", "r²SCAN single point with electric field gradients (5 atoms, 3,600 k-points): 17 s on 4 vCPUs (AMD EPYC).", "r²SCAN single point (5 atoms, 1,600 k-points): 11 s on 4 vCPUs (AMD EPYC).", "Together these used 4.5 vCPU-minutes."]}}